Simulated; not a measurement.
{"formula": "K4Mg3MnF12", "space_group": "Im-3m", "property": "relaxed structure and formation energy", "method": {"name": "r²SCAN+U (U = 1.7 eV on Mn)", "program": "dft", "known_error": "On oxides and halides with a U in our tests, it missed measured formation enthalpies by 0.03 eV per atom and volumes by 1% on average. Its competing phases and elements may have used any of our builds. Put on one zero, their energies agreed within 0.13 meV per atom in nine of ten, but about one magnetic run in fifty ended in another state."}, "notes": ["A learned potential took the relaxation's first steps, and DFT finished it. No distortion of lower symmetry was looked for, except any that an order of spins or orbitals brings, so the crystal may be unstable against one.", "The hull is built from a list of measured and predicted phases of these elements, in the same method. Most of those were relaxed by a learned potential and then loosely by DFT, which in a few left the potential's cell as it was.", "The energies of the metals with a U, and of O₂, F₂ and Cl₂, each have a shift that is fitted to measured formation enthalpies.", "In our tests on fluorides of Cr and Co, the method favoured the metal's higher valence by about 0.2 eV per metal atom, which bears on the energy above the hull.", "A label such as F1 counts that element's sites, in the structure's order.", "The formation energy is relative to bcc K, hcp Mg, Mn's fitted energy and F₂'s fitted energy.", "Our list of phases has no other structure of this formula, so none was compared.", "In our tests on five chlorides and bromides, the gap in r²SCAN with a U was up to 1.5 eV too narrow. We have tested no fluoride, whose gap may be several eV too narrow.", "r²SCAN+U can choose the wrong magnetic order, or give one to a crystal that really has none."], "caution": "Some of these results are doubtful; see the notes after them.", "values": {"formation_energy_eV_per_atom": -3.448, "energy_above_hull_meV_per_atom": 3, "band_gap_eV": 4.92, "density_g_per_cm3": 3.24, "volume_Å3_per_atom": 13.14, "magnetic_order": "ferromagnetic", "kind_of_order_is_decided_in_this_method": false, "net_moment_μB_per_formula_unit": 5.0, "dimensions_of_bonding": 3, "is_polar": false, "nearest_neighbours_Å": {"Mg–F": 1.95, "Mn–F": 2.09, "K–F": 2.85}, "neighbours": {"K": "12 F at 2.85 Å [KF₁₂ cuboctahedron]", "Mg": "6 F (2 at 1.95 and 4 at 2.02 Å) [MgF₆ octahedron]", "Mn": "6 F at 2.09 Å [MnF₆ octahedron]", "F1": "2 Mg at 2.02 Å (180° apart) and 4 K at 2.85 Å", "F2": "1 Mg at 1.95 Å, 1 Mn at 2.09 Å and 4 K at 2.85 Å"}, "shortest_distances_of_other_pairs_Å": {"K–Mg": 3.49, "K–Mn": 3.49}, "lowest_mixture_of_other_formulas": [{"formula": "KMgF3", "space_group": "Pm-3m", "share_of_atoms": 0.75, "formation_energy_eV_per_atom": -3.59, "structure_is_from": "the Materials Project"}, {"formula": "KMnF3", "space_group": "Pm-3m", "share_of_atoms": 0.25, "formation_energy_eV_per_atom": -3.035, "structure_is_from": "the Materials Project"}], "energy_above_that_mixture_meV_per_atom": 3}, "structure": {"cell": {"a": 8.07}, "sites": [["K", "8c", 0.25, 0.25, 0.25], ["Mg", "6b", 0, 0.5, 0.5], ["Mn", "2a", 0, 0, 0], ["F", "12d", 0.25, 0, 0.5], ["F", "12e", 0.2585, 0, 0]], "relaxed_in": "r²SCAN+U (U = 1.7 eV on Mn)", "before_relaxation": {"source": "a calculated one from the Alexandria database", "space_group": "Im-3m", "cell": {"a": 8.204}, "sites": [["K", "8c", 0.25, 0.25, 0.25], ["Mg", "6b", 0, 0.5, 0.5], ["Mn", "2a", 0, 0, 0], ["F", "12d", 0.25, 0, 0.5], ["F", "12e", 0.2583, 0, 0]]}}, "notes_on_the_results": {"notes": ["The lowest orders that were compared lie within 1 meV per magnetic atom of each other, so in this method the crystal would order only below about 10 K, if at all, unless other pairs of spins couple more strongly.", "Through its 6 F, Mg shares corners with 4 Mg (Mg–F–Mg 180°) and 2 Mn. Through its 6 F, Mn shares corners with 6 Mg. That count leaves out K.", "The magnetic order is undecided, since the lowest states are too close to rank with confidence.", "The gap depends on the order: in r²SCAN+U and on the same k-points, another state, with opposed spins and no net moment, has a gap that is 0.13 eV wider.", "Occupations of the d shells' natural orbitals, out of 1 for each spin, with U = 1.7 eV on Mn: Mn, majority 1.00 × 5 and minority 0.07 × 2, 0.03 × 3.", "Whether the band gap is direct is left open, since the calculated cell is nearly 4 copies of a smaller one, whose bands it folds together."]}, "run_times": {"relaxation_and_ground_state": ["The learned potential PET-OMat, first guess at the structure, which DFT may not use (20 atoms): 12 s on 4 vCPUs (AMD EPYC).", "r²SCAN+U single point, 6 runs (spin-polarised): from 5 s (20 atoms, 3×3×3 k-mesh, light settings) to 33 s (20 atoms, 6×6×6 k-mesh) on 4 vCPUs, summing to 1.9 min.", "r²SCAN+U single point (40 atoms, 108 k-points, spin-polarised): 15 s on 16 vCPUs (AMD EPYC).", "r²SCAN+U relaxation (20 atoms, 32 k-points, spin-polarised, 5 steps): 29 s on 4 vCPUs (Intel Xeon).", "r²SCAN+U single point with band energies, 2 runs (20 atoms, 6×6×6 k-mesh, spin-polarised): 12 s (bands at 7 k-points) and 21 s (bands at 19 k-points) on 16 vCPUs (Intel Xeon).", "Together these used 23 vCPU-minutes."]}}